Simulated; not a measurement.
{"formula": "SrPbCdO4", "space_group": "P2/m", "property": "effective masses", "method": {"name": "r²SCAN without spin–orbit coupling or phonons, as the bare bands' conductivity masses, averaged over each edge's carriers at 300 K", "program": "The DFT code and BoltzTraP2 26.3.1", "known_error": "We have no test on bands as narrow as its holes', whose masses depend strongly on the functional, and whose real carriers often hop as small polarons, while in our tests the electrons' masses of 12 semiconductors were 8% off HSE06's."}, "notes": ["A carrier's mass is the harmonic mean over directions.", "The distance to the next band is the least at one k-point, among the states within 0.1 eV of the edge.", "Coordinates of k are in the reciprocal axes of the conventional cell.", "The remaining notes are on the crystal's structure and ground state.", "The gap of an oxide of Zn, Cd, In or tetravalent Sn in r²SCAN is often half the real one."], "caution": "Some of these results are doubtful; see the notes after them.", "structure": {"cell": {"a": 5.896, "b": 3.402, "c": 10.119, "beta": 91.16}, "sites": [["Sr", "2m", 0.0698, 0, 0.6869], ["Pb", "1b", 0, 0.5, 0], ["Pb", "1h", 0.5, 0.5, 0.5], ["Cd", "2m", 0.4352, 0, 0.1716], ["O", "2m", 0.234, 0, 0.9485], ["O", "2m", 0.2622, 0, 0.4631], ["O", "2n", 0.1589, 0.5, 0.189], ["O", "2n", 0.3823, 0.5, 0.7027]], "relaxed_in": "r²SCAN", "starting_structure": "a calculated one, made by putting other elements into a structure from the Materials Project or the Crystallography Open Database and relaxing it with the learned potential PET-OMat"}, "values": {"electron_mass_mₑ": 0.29, "electron_masses_by_direction_mₑ": {"at 20° from the normal to the bc plane": 0.31, "across that direction": 0.28}, "electron_density_of_states_mass_mₑ": 0.28, "effective_density_of_conduction_states_at_300_K_per_cm3": 3.8e+18, "conduction_bottom_at": "Γ", "distance_to_the_next_conduction_band_eV": 1.54, "hole_mass_mₑ": 3.9, "hole_masses_by_direction_mₑ": {"at 2° from [101]": 1.9, "at 28° from [10−1]": 7.5, "along b": 8.5}, "hole_density_of_states_mass_mₑ": 9.8, "effective_density_of_valence_states_at_300_K_per_cm3": 7.7e+20, "valence_top_at": "near k = (0.19, 0.5, −0.02)", "distance_to_the_next_valence_band_eV": 0.0}, "ground_state": {"method": "r²SCAN", "program": "dft", "energy_above_hull_meV_per_atom": 23, "magnetic_order": "none"}, "notes_on_the_results": {"notes": ["HSE06 puts the valence top at zone-boundary point k = (0, 0.5, 0), so the holes' masses may differ from these."]}, "run_times": {"this_property": ["r²SCAN single point with band energies, 5 runs (14 atoms, 48 k-points): from 7 s (bands at 72 k-points) to 12 s (bands at 320 k-points) on 16 vCPUs, summing to 48 s.", "r²SCAN single point with band energies, 2 runs (14 atoms, 48 k-points): 8 s (bands at 1 k-point) and 10 s (bands at 18 k-points) on 4 vCPUs (AMD EPYC).", "BoltzTraP2, band interpolation and Boltzmann transport (14 atoms, 8 bands, 619 irreducible k-points): 31 s on 4 vCPUs (AMD EPYC).", "Together these used 16 vCPU-minutes."]}}